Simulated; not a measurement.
{"formula": "Ga2O3", "space_group": "R-3c", "property": "a dopant's or impurity's charge states, levels and formation energy", "of": {"defect": "Cd on Ga's site"}, "series": ["Guests on Ga's site in Ga2O3 (R-3c)", "Cd on Ga's site in different crystals"], "results": {"r²SCAN": {"method": {"name": "r²SCAN supercell at one k-point, searched from several starting structures in PBEsol, corrected for its size, and set against HSE06's band edges, with the energies of the states that are stable or nearly so from a larger supercell of 190 atoms", "program": "VASP 6.6.1 for the supercells and the alignment of the band edges, and our DFT code for the host's permittivities, gap in HSE06 and competing phases, with our own scripts for the search, the relaxations and the size correction", "known_error": "As it's run here, 23 levels of single acceptors were 0.20 eV from measured ones on average, or 48% of their mean depth, and mostly too deep. It gave no value for 1 more, which may be the harder ones. The tests of the method as it's run here weren't blind: the calculation, and our rules for which values count, were refined after results on those cases had been seen, though nothing was fitted to them. With earlier builds and no larger supercell, a blind test missed our pass mark on 15 acceptors, whose depths were 0.20 eV from measured ones on average (75% of the mean depth), and mostly too large. Formation energies were checked only for 8 interstitial 3d metals in Si, and were 0.43 eV (16%) from measured ones on average, and mostly too low.", "formation_energies": "They are VASP's, all lowered by 0.17 eV, which is our DFT code's difference from it on single points at a charge of −1, each with its own elements. That is because VASP's PAW files here are lighter."}, "values": {"host_band_gap_in_HSE06_eV": 4.64, "stable_charges": null, "transition_levels": [{"charges": "0/-1", "above_valence_band_eV": null, "below_conduction_band_eV": null}], "formation_energy_with_fermi_level_at_valence_band_top_eV": {"0": null, "-1": 4.04}, "formation_energy_with_fermi_level_in_mid_gap_eV": 1.72, "growth_for_these_energies": {"favours_the_defect": "most", "chemical_potentials_from_elements_at_0_K_eV": {"Cd": -1.6, "Ga": -3.53}, "in_equilibrium_with": ["O₂ gas at 1000 K and 1 bar", "solid CdGa₂O₄ from the Materials Project"]}}, "bader_charges": {"method": "Bader's partition of r²SCAN's density in our DFT code, on VASP's structures and spins, in units of e. They are usually much smaller than formal charges.", "by_the_cell's_charge": {"+1": {"guest": 1.47, "atom_that_it_replaces": 2.01, "nearest_neighbours": [{"element": "O", "count": 6, "mean_charge": -1.19, "in_the_perfect_crystal": -1.34}]}, "−1": {"guest": 1.31, "atom_that_it_replaces": 2.01, "nearest_neighbours": [{"element": "O", "count": 6, "mean_charge": -1.33, "in_the_perfect_crystal": -1.34}]}}}, "second_code": {"method": "Our DFT code repeated the stable states in r²SCAN as single points on VASP's structures and spins, with its own PAW files and its own energies of the elements. It then searched each for a lower electronic state, with the spin free and the atoms held. The structures, the band edges, any change in a larger supercell and any hydrogen-like estimate are taken from the first calculation, so those aren't checked.", "formation_energy_from_the_elements_in_mid_gap": {"VASP_eV": 3.82, "dft_eV": 3.65, "difference_as_percent": -4.4}, "search_by_charge": {"+1": "It found no state more than 0.05 eV lower.", "−1": "It found no state more than 0.05 eV lower."}}}, "HSE06": {"method": {"name": "HSE06 supercell at one k-point, with the atoms relaxed from where r²SCAN left them after a search in PBEsol, and also from where the other hybrid did, and corrected for its size, with r²SCAN's changes of energy in a larger supercell of 190 atoms", "program": "Our DFT code, after the semilocal runs in VASP 6.6.1, with our own scripts for the search, the relaxations and the size correction", "known_error": "As it's run here, 22 levels of single acceptors were 0.12 eV from measured ones on average, or 29% of their mean depth. It gave no value for 2 more, which may be the harder ones. The tests of the method as it's run here weren't blind: the calculation, and our rules for which values count, were refined after results on those cases had been seen, though nothing was fitted to them."}, "values": {"host_band_gap_eV": 4.64, "stable_charges": null, "transition_levels": [{"charges": "+1/-1", "above_valence_band_eV": null, "below_conduction_band_eV": null}]}}, "DD-RSH-CAM": {"method": {"name": "DD-RSH-CAM supercell at one k-point, with the atoms relaxed from where r²SCAN left them after a search in PBEsol, and also from where the other hybrid did, and corrected for its size, with r²SCAN's changes of energy in a larger supercell of 190 atoms", "program": "Our DFT code, after the semilocal runs in VASP 6.6.1, with our own scripts for the search, the relaxations and the size correction", "known_error": "As it's run here, 20 levels of single acceptors were 0.53 eV from measured ones on average, or 122% of their mean depth, and mostly too deep. We count that as a miss. It gave no value for 4 more, which may be the harder ones. The tests of the method as it's run here weren't blind: the calculation, and our rules for which values count, were refined after results on those cases had been seen, though nothing was fitted to them."}, "values": {"host_band_gap_eV": 5.89, "stable_charges": null, "transition_levels": [{"charges": "+3/+1", "above_valence_band_eV": null, "below_conduction_band_eV": null}, {"charges": "+1/-1", "above_valence_band_eV": null, "below_conduction_band_eV": null}]}}}, "agreement": "No functional gave this defect settled charges or levels, so there are none to compare. At a charge of +3 their spins differ, with a net moment of 2 μB in r²SCAN, 0 μB in HSE06 and 2 μB in DD-RSH-CAM.", "formation_energy_from_the_elements_in_mid_gap": {"about": "The guest comes from its element at 0 K, and any atom that it replaces returns to its own, so no compound limits their chemical potentials. The Fermi level is in the middle of HSE06's gap, and each method has its own lowest charge there. The elements have r²SCAN's structures and magnetic orders in each method, but for weak moments and moves worth under 0.05 eV, and any change that r²SCAN found in a larger supercell is added in each. Unless it's noted otherwise, the r²SCAN and rev-vdW-DF2 values are VASP's, shifted by our DFT code's difference from it on single points in r²SCAN. The HSE06 value comes from the same code and supercells as its levels, with no dispersion forces. The rev-vdW-DF2 value comes from single points in VASP on r²SCAN's structures and spins, at each charge within 0.5 eV of the lowest in r²SCAN. HSE06's and rev-vdW-DF2's formation energies haven't been checked against measurements.", "r²SCAN": {"program": "VASP, shifted towards our DFT code", "charge": -1, "energy_eV": 3.65}, "HSE06": {"program": "our DFT code", "charge": -1, "energy_eV": 3.77, "by_charge_with_fermi_level_at_valence_band_top_eV": {"−1": 6.09}}, "rev-vdW-DF2": {"program": "VASP, shifted towards our DFT code", "charge": -1, "energy_eV": 3.75}, "agreement": {"on_the_sign": "they agree", "spread_eV": 0.12, "spread_as_percent_of_the_mean_size": 3}}, "explaining_quantities": {"about": "These are for the first supercell, and the charges that came out stable, except those whose energy is only an estimate. Each functional relaxes from the last one's structure, and stops once it's predicted to gain under 8 meV more (16 in r²SCAN, after its first step), so distances may be a few hundredths of an Å off its own minimum, or still the last one's. One k-point can split bonds that should be equal, by as much as 6% for a soft centre in a narrow gap, and so a splitting of that size doesn't show a real distortion. A guest's move off its site may be false too. Orbitals are Kohn–Sham ones at the supercell's one k-point, which misses the band edges, and count from that functional's own valence-band top with no correction for the cell's charge, so they aren't transition levels. The nearest atoms needn't all be bonded.", "host_band_edges_on_r²SCAN's_structure_with_the_mean_potentials_aligned": {"r²SCAN": {"valence_band_top_eV": 0.0, "conduction_band_bottom_eV": 3.54}, "HSE06": {"valence_band_top_eV": -0.8, "conduction_band_bottom_eV": 3.83}}, "host_static_permittivity_in_r²SCAN_principal_values": [12.3, 12.3, 18.1], "r²SCAN": {"moments_and_shares": "within VASP's atomic spheres", "nearest_atoms_of_the_replaced_atom_Å": {"O": [1.93, 1.93, 1.93, 2.07, 2.07, 2.07]}, "by_charge": {"+1": {"is_settled": false, "nearest_atoms_Å": {"O": [2.1, 2.1, 2.1, 2.2, 2.2, 2.2]}, "guest_off_its_site_Å": 0.02, "largest_move_of_a_host_atom_Å": 0.19, "the_cell's_moment_μB": 2, "moment_on_the_guest_μB": 0.19, "highest_filled_orbital": {"eV": -0.1, "percent_on_the_guest": 0}, "lowest_empty_orbital": {"eV": 0.48, "percent_on_the_guest": 15}}, "-1": {"is_settled": false, "nearest_atoms_Å": {"O": [2.11, 2.11, 2.11, 2.35, 2.35, 2.36]}, "guest_off_its_site_Å": 0.22, "largest_move_of_a_host_atom_Å": 0.27, "the_cell's_moment_μB": 0, "highest_filled_orbital": {"eV": 0.57, "percent_on_the_guest": 14}, "lowest_empty_orbital": {"eV": 4.82, "percent_on_the_guest": 1}}}}, "HSE06": {"moments_and_shares": "Hirshfeld's and Voronoi's, in our DFT code", "nearest_atoms_of_the_replaced_atom_Å": {"O": [1.93, 1.93, 1.93, 2.07, 2.07, 2.07]}, "by_charge": {"+3": {"is_settled": false, "nearest_atoms_Å": {"O": [2.09, 2.12, 2.17, 2.32, 2.46, 2.59]}, "guest_off_its_site_Å": 0.57, "largest_move_of_a_host_atom_Å": 1.07, "the_cell's_moment_μB": 0, "highest_filled_orbital": {"eV": -0.01, "percent_on_the_guest": 3}, "lowest_empty_orbital": {"eV": 1.83, "percent_on_the_guest": 4}}, "+1": {"is_settled": false, "nearest_atoms_Å": {"O": [2.07, 2.08, 2.08, 2.18, 2.18, 2.18]}, "guest_off_its_site_Å": 0.01, "largest_move_of_a_host_atom_Å": 0.16, "the_cell's_moment_μB": 2, "moment_on_the_guest_μB": 0.23, "highest_filled_orbital": {"eV": -0.08, "percent_on_the_guest": 1}, "lowest_empty_orbital": {"eV": 1.36, "percent_on_the_guest": 14}}, "-1": {"is_settled": false, "nearest_atoms_Å": {"O": [2.08, 2.08, 2.08, 2.35, 2.35, 2.35]}, "guest_off_its_site_Å": 0.23, "largest_move_of_a_host_atom_Å": 0.25, "the_cell's_moment_μB": 0, "highest_filled_orbital": {"eV": 0.53, "percent_on_the_guest": 11}, "lowest_empty_orbital": {"eV": 5.93, "percent_on_the_guest": 1}}}}, "DD-RSH-CAM": {"moments_and_shares": "Hirshfeld's and Voronoi's, in our DFT code", "nearest_atoms_of_the_replaced_atom_Å": {"O": [1.93, 1.93, 1.93, 2.07, 2.07, 2.07]}, "by_charge": {"+3": {"is_settled": false, "nearest_atoms_Å": {"O": [2.06, 2.07, 2.11, 2.33, 2.48, 2.81]}, "guest_off_its_site_Å": 0.59, "largest_move_of_a_host_atom_Å": 0.93, "the_cell's_moment_μB": 2, "moment_on_the_guest_μB": 0.01, "highest_filled_orbital": {"eV": 0.04, "percent_on_the_guest": 4}, "lowest_empty_orbital": {"eV": 3.96, "percent_on_the_guest": 2}}, "+1": {"is_settled": false, "nearest_atoms_Å": {"O": [2.07, 2.08, 2.16, 2.17, 2.17, 2.21]}, "guest_off_its_site_Å": 0.01, "largest_move_of_a_host_atom_Å": 0.24, "the_cell's_moment_μB": 2, "moment_on_the_guest_μB": 0.15, "highest_filled_orbital": {"eV": 0.12, "percent_on_the_guest": 3}, "lowest_empty_orbital": {"eV": 2.64, "percent_on_the_guest": 14}}, "-1": {"is_settled": false, "nearest_atoms_Å": {"O": [2.1, 2.1, 2.1, 2.34, 2.34, 2.35]}, "guest_off_its_site_Å": 0.22, "largest_move_of_a_host_atom_Å": 0.26, "the_cell's_moment_μB": 0, "highest_filled_orbital": {"eV": 0.47, "percent_on_the_guest": 9}, "lowest_empty_orbital": {"eV": 7.25, "percent_on_the_guest": 1}}}}}, "structure": {"host": {"relaxed_in": "r²SCAN", "relaxed_by": "our DFT code", "cell": {"a": 4.986, "c": 13.444}, "sites": [["Ga", "12c", 0, 0, 0.1446], ["O", "18e", 0.3036, 0, 0.25]], "starting_structure": "a measured one from the Crystallography Open Database"}, "defect_in_r²SCAN": {"supercell_vectors_Å": [[-4.986, -8.635, 0.0], [-9.971, 0.0, 0.0], [-4.986, -2.878, -8.962]], "the_16_nearest_atoms_from_the_guest_by_charge_Å": {"+1, not settled": [["O", -1.92, 0.14, -0.84], ["O", 1.08, 1.59, -0.84], ["O", 0.84, -1.73, -0.83], ["O", 1.58, 0.06, 1.53], ["O", -0.83, 1.34, 1.53], ["O", -0.74, -1.4, 1.53], ["Ga", 0.0, 0.0, 2.91], ["Ga", -2.55, 1.47, 0.61], ["Ga", 2.55, 1.48, 0.61], ["Ga", 0.01, -2.94, 0.62], ["O", -1.5, -2.87, -0.8], ["O", -1.73, 2.74, -0.8], ["O", 3.24, 0.14, -0.8], ["Ga", -2.53, -1.48, -1.66], ["Ga", -0.02, 2.93, -1.66], ["Ga", 2.55, -1.45, -1.66]], "-1, not settled": [["O", 1.13, 1.66, -0.65], ["O", -2.0, 0.15, -0.65], ["O", 0.88, -1.81, -0.65], ["O", -0.83, 1.36, 1.73], ["O", 1.6, 0.04, 1.73], ["O", -0.76, -1.41, 1.73], ["Ga", 0.0, 0.0, 2.97], ["Ga", -2.5, 1.43, 0.82], ["Ga", 2.49, 1.45, 0.82], ["Ga", 0.01, -2.89, 0.82], ["Ga", 2.53, -1.46, -1.44], ["Ga", 0.0, 2.92, -1.44], ["Ga", -2.53, -1.46, -1.44], ["O", -1.51, -2.87, -0.6], ["O", 3.24, 0.13, -0.6], ["O", -1.73, 2.75, -0.6]]}}}, "notes": {"on all the methods": ["Charges from +3 to −1 were calculated, in a supercell of 80 atoms whose images lie 10.0 Å apart. There, at one mean-value k-point, away from Γ, VASP relaxed 70 defect structures with PBEsol, and then, with r²SCAN, the best at each charge that the defect held. A relaxation stops, often at its first step in the second functional, once it is predicted to gain under 4 meV more in the first or 8 meV in the second (16 after its first step), and that gain is counted. One that runs out of steps may have up to 50 meV left. The size correction (after Kumagai and Oba) uses a static permittivity of 12.3 to 18.1 by axis. Of the structures in PBEsol, 24 began from random distortions, at charges of +2, +1, 0 and −1. Where PBEsol left other forms near the best there, the lowest few were relaxed in r²SCAN too. Last, at +1, 16 in PBEsol began with two of the host's O atoms joined. That stage found no clearly lower state that is counted. Afterwards the best structure was relaxed again in r²SCAN with another net moment: 2 μB at +3. Such starting structures were picked by the spins that a hybrid or a second code had found in a first pass, by close d orbitals, or by the next charge's new spin. That gave a lower state, in the first supercell by 0.14 eV at +3 (from 0 to 2 μB).", "At a charge of +3 at least one starting structure didn't settle, or moved atoms too far out for this cell, and is left out.", "Only the nearest neighbours are listed, so longer bonds may be left out.", "Every value leaves out spin–orbit coupling, which in r²SCAN hardly changes the host's gap.", "The host was relaxed with its symmetry kept. On a coarser k-mesh that both codes took, VASP's gap with the supercell's PAW files differs from our DFT code's in HSE06 by −0.019 eV (−0.4%), and in DD-RSH-CAM by −0.041 eV (−0.7%). The conduction-band bottom is set by our DFT code's gap, so depths below it from VASP's cells would change by as much against VASP's own.", "DD-RSH-CAM's share of exact exchange comes from the electronic permittivity in r²SCAN, and wasn't made self-consistent. Fitted to the screening in the random-phase approximation on r²SCAN's bands, its inverse range is 1.53 Å⁻¹.", "The search can still miss a lower structure. In 91 settled defects of a random sample, twelve further random starting structures at each charge that they held lowered the least energy at some Fermi level by over 0.1 eV in 11, in r²SCAN's first supercell. The median of those falls was 0.4 eV (17% of the gap), and the largest 1.9 eV. Counting unstable charges too, 27 of 424 states fell by over 0.1 eV. This record's values include no such further random structures.", "To scale any error here, 0.1 eV is 2.2% of this crystal's gap in HSE06. The tests and other runs of ours that the methods' notes cite mostly used earlier builds of the programs."], "on r²SCAN": ["At a charge of +3, HSE06's search found another spin lower, by up to 0.86 eV. That may not have been run or counted in r²SCAN, so its energy there may be too high, and a level wrong or missing.", "Aligned by the mean electrostatic potential, HSE06's valence-band top lies 0.80 eV below r²SCAN's, and its conduction-band bottom 0.29 eV above r²SCAN's, whose gap is 3.54 eV with the supercell's settings. Unless it is said below, a deep level stays put while those edges move, so its depth changes by that edge's shift.", "With r²SCAN, VASP also relaxed the states that are stable or nearly so in a larger supercell, of 190 atoms whose images lie 13.3 Å apart, and corrected them likewise. That changed their energies by −0.03 eV at +1 and −0.11 eV at −1. The results include those changes, while the structures are the first cell's. Any other charge takes the change of the nearest one that was repeated. Counting from the valence-band top, the first cell alone gave (+1/−1) unsettled at 1.32 eV. A still larger cell might move the formation energy by up to as much again, either way.", "The level (0/−1) isn't settled: at a charge of 0, the search for a trapped hole found, as its lowest, one that has at most a quarter of its orbital on any one atom, and whose depth this method can't give. Such a carrier can still be a small polaron that one atom shares with its neighbours. By r²SCAN or r²SCAN+rVV10, with the self-interaction taken out, most that we examined had over two thirds of their orbital on seven atoms.", "At a charge of −1, it has 6 O at 2.11 to 2.36 Å, where Ga had 6 O at 1.93 to 2.07 Å. At a charge of +1, with two unpaired electrons and 76% of the atoms' spin on six O and one Cd, it has 6 O at 2.10 to 2.20 Å, where Ga had 6 O at 1.93 to 2.07 Å.", "These further numbers aren't settled. A state at a charge of 0 isn't counted, since a carrier might trap itself more deeply. If it is counted, then by r²SCAN's own states, at +3, +2, +1, 0 and −1, (+1/0) lies 1.09 eV above the valence-band top, and (0/−1) lies 1.47 eV above the valence-band top. At a charge of 0 the search for a trapped hole found one that is bound by 1.50 eV, but only 22% of it lies on its leading atom. The distortion that traps the hole costs 0.74 eV, so that its light would peak at 2.39 eV.", "At a charge of +1, but for the move of the valence-band top to HSE06's, holes are bound hardly more deeply than in the perfect crystal, if at all, and may lie on the host. So that charge isn't counted. Whether a charge more positive than 0 is stable isn't known, since that turns on an energy that this method can't give.", "These numbers aren't settled, and are only for information. The charges that came out stable are +1 and −1. With the Fermi level at the valence-band top, the formation energy came out at 3.23 eV at a charge of +3, 1.93 eV at +2, 1.47 eV at +1 and 3.94 eV or less at 0. A bound isn't a run's energy, but that of the next charge with a weakly bound carrier added. Counted from the valence-band top, the runs put the level (+1/−1) at 1.28 eV.", "O₂ is taken as no richer than at 1000 K and 1 bar, and all else is at 0 K. With the Fermi level less than 0.60 eV below the conduction-band bottom its energy is below zero, so it would form until it had pushed the Fermi level back.", "HSE06 often makes so wide a gap too narrow, by a few tenths of an eV or, in the widest, by over 2 eV, so levels may lie further from one edge or both than is given, and one just inside the true gap may be missed. The edges' error also passes into the formation energies of charged states, and of those with a shallow or localised carrier.", "The chemical potentials rest on energies at 0 K in r²SCAN, by our DFT code, of the elements, the host and any competing phases, each relaxed within its symmetry and searched for lower magnetic states in small cells. Those phases were picked from lists of known and predicted crystals by earlier calculations and learned potentials' estimates, so one may have been missed. Unmeasured cells that seem to be only the host with a little of the guest weren't counted.", "The potentials depend on a compound of which our lists have no measured structure. If it isn't really so stable, the defect would usually cost less.", "Between the charges +1 and −1 this Cd's Bader charge changes by only 0.16 e, so the carriers that make that difference probably lie mostly on the host's atoms."], "on HSE06": ["Our DFT code then relaxed the perfect cell and seven of the defect's structures in HSE06, on the same lattice. The perfect cell's atoms hardly moved. The valence-band top and the gap of 4.64 eV are HSE06's by our DFT code for the crystal's own cell, whose atoms were relaxed likewise, but on a k-mesh and with its symmetry kept. That hardly changed the gap.", "The study in r²SCAN has these doubts. At a charge of +1, but for the move of the valence-band top to HSE06's, holes are bound hardly more deeply than in the perfect crystal, if at all, and may lie on the host. So that charge isn't counted. Whether a charge more positive than 0 is stable isn't known, since that turns on an energy that this method can't give. The hybrid started only from its structures and what those became in the other hybrid, so a level beside a charge of +1 isn't settled here either.", "A charge of +3 isn't counted, since its last carriers may belong to the host, and stay near the defect only in so small a cell. But it may be a real state of the defect.", "At each structure's end our DFT code searched for a lower electronic state, with the net spin free. The atoms were held in that search, so it can miss a state that is lower only once they have moved. At a charge of +3 the state that counts is that search's, with opposed moments and no net spin, and lies 0.86 eV below the state with no net spin from which the search began, which is part of its gain on relaxing.", "At a charge of +3 the defect was also relaxed from the structure and spin that it has in DD-RSH-CAM, which gave no clearly lower state that it holds tightly.", "With r²SCAN, VASP also relaxed the states that are stable or nearly so in a larger supercell, of 190 atoms whose images lie 13.3 Å apart, and corrected them likewise. That changed their energies by −0.03 eV at +1 and −0.11 eV at −1. HSE06 wasn't run in that cell, and its energies at those charges are given the same changes. Any other charge takes the change of the nearest one that was repeated.", "As the Fermi level rises through the gap, the defect's charge seems to go from +3 to +1, then −1. (+3/+1) isn't settled, and came out 0.30 eV above the valence-band top and 4.34 eV below the conduction-band bottom. It takes more than one electron at once (negative U), and there the charge +2 lies 0.24 eV higher. (+1/−1) isn't settled: at a charge of 0, the search for a trapped hole found, as its lowest, one that has at most a quarter of its orbital on any one atom, and whose depth this method can't give. Such a carrier can still be a small polaron that one atom shares with its neighbours. By r²SCAN or r²SCAN+rVV10, with the self-interaction taken out, most that we examined had over two thirds of their orbital on seven atoms. Whatever that state's energy, the charges +1 and −1 cross 0.86 eV above the valence-band top and 3.77 eV below the conduction-band bottom, so the acceptor level is at least that deep. The charge of +1 may not be stable at all, since the state at a charge of 0 may lie lower.", "Counting from the valence-band top, the study from r²SCAN's energies, in the same gap, has (+1/−1) unsettled at 1.28 eV. Not all of that study's levels are settled.", "At a charge of −1, it has 6 O at 2.08 to 2.35 Å, where Ga had 6 O at 1.93 to 2.07 Å. At a charge of +1, with two unpaired electrons and 84% of the atoms' spin on six O and one Cd, it has 6 O at 2.07 to 2.18 Å, where Ga had 6 O at 1.93 to 2.07 Å. At a charge of +3, it has 5 O at 2.09 to 2.46 Å, where Ga had 6 O at 1.93 to 2.07 Å (of which 1 O is now 2.59 Å away), and lies 0.6 Å off the site, and one O atom has moved 1.1 Å off its site, and two O have formed a bond of 1.32 Å.", "The defect's own relaxation in HSE06 gained 1.15 eV at +3, 0.11 eV at +2, 0.03 eV at +1 and 0.02 eV at −1.", "These further numbers aren't settled. A state at a charge of 0 isn't counted, since a carrier is held only weakly or loosely, and a distortion that wasn't calculated might trap it. If it is counted, then by HSE06's own states, at +3, +2, +1, 0 and −1, (+1/0) lies 0.73 eV above the valence-band top, and (0/−1) lies 1.00 eV above the valence-band top.", "HSE06 often makes so wide a gap too narrow, by a few tenths of an eV or, in the widest, by over 2 eV, so levels may lie further from one edge or both than is given, and one just inside the true gap may be missed.", "The search can miss holes that are trapped on separate anions, and the hybrid was given a further start for them only where its notes say so, on one choice of atoms. So a state with several holes may lie lower than any here, by some tenths of an eV or more, which would move or add levels on the valence band's side.", "This Cd has no valence electron left to give once the defect's charge is −1, so at +3 the further holes are on the host's atoms."], "on DD-RSH-CAM": ["Our DFT code then relaxed the perfect cell and seven of the defect's structures in DD-RSH-CAM, on the same lattice. The perfect cell's atoms moved by up to 0.01 Å, which gained 0.00 eV, and the defect's structures were given the same moves beforehand. The valence-band top and the gap of 5.89 eV are DD-RSH-CAM's by our DFT code for the crystal's own cell, whose atoms were relaxed likewise, but on a k-mesh and with its symmetry kept. That hardly changed the gap. DD-RSH-CAM's share of exact exchange falls from 100% at short range to 25% at long range, which is the inverse of the crystal's electronic permittivity, and is half way between at 0.3 Å.", "The study in r²SCAN has these doubts. At a charge of +1, but for the move of the valence-band top to HSE06's, holes are bound hardly more deeply than in the perfect crystal, if at all, and may lie on the host. So that charge isn't counted. Whether a charge more positive than 0 is stable isn't known, since that turns on an energy that this method can't give. The hybrid started only from its structures and what those became in the other hybrid, so a level beside a charge of +1 isn't settled here either.", "At each structure's end our DFT code searched for a lower electronic state, with the net spin free. The atoms were held in that search, so it can miss a state that is lower only once they have moved. For the states that count it found none more than 0.03 eV lower.", "At a charge of +3 the defect was also relaxed from the structure and spin that it has in HSE06, which gave no clearly lower state that it holds tightly.", "With r²SCAN, VASP also relaxed the states that are stable or nearly so in a larger supercell, of 190 atoms whose images lie 13.3 Å apart, and corrected them likewise. That changed their energies by −0.03 eV at +1 and −0.11 eV at −1. DD-RSH-CAM wasn't run in that cell, and its energies at those charges are given the same changes. Any other charge takes the change of the nearest one that was repeated.", "As the Fermi level rises through the gap, the defect's charge seems to go from +3 to +1, then −1. (+3/+1) isn't settled, and came out 1.46 eV above the valence-band top and 4.43 eV below the conduction-band bottom. It takes more than one electron at once, but there the charge +2 lies 0.08 eV higher, so near that a negative U isn't shown. (+1/−1) isn't settled: at a charge of 0, the search for a trapped hole found, as its lowest, one that has at most a quarter of its orbital on any one atom, and whose depth this method can't give. Such a carrier can still be a small polaron that one atom shares with its neighbours. By r²SCAN or r²SCAN+rVV10, with the self-interaction taken out, most that we examined had over two thirds of their orbital on seven atoms. Whatever that state's energy, the charges +1 and −1 cross 1.53 eV above the valence-band top and 4.36 eV below the conduction-band bottom, so the acceptor level is at least that deep. The charge of +1 may not be stable at all, since the state at a charge of 0 may lie lower.", "Counting from the valence-band top, the study from r²SCAN's energies, in HSE06's gap of 4.6 eV, has (+1/−1) unsettled at 1.28 eV. Not all of that study's levels are settled.", "At a charge of −1, it has 6 O at 2.10 to 2.35 Å, where Ga had 6 O at 1.93 to 2.07 Å. At a charge of +1, with two unpaired electrons and 57% of the atoms' spin on three O, it has 6 O at 2.07 to 2.21 Å, where Ga had 6 O at 1.93 to 2.07 Å. At a charge of +3, with two unpaired electrons and 83% of the atoms' spin on two O, it has 5 O at 2.06 to 2.48 Å, where Ga had 6 O at 1.93 to 2.07 Å (of which 1 O is now 2.81 Å away), and lies 0.6 Å off the site, and one O atom has moved 0.9 Å off its site, and two O have formed a bond of 1.45 Å.", "The defect's own relaxation in DD-RSH-CAM gained 1.19 eV at +3, 0.53 eV at +2, 0.14 eV at +1 and 0.02 eV at −1.", "These further numbers aren't settled. A state at a charge of 0 isn't counted, since a carrier is held only weakly or loosely, and a distortion that wasn't calculated might trap it. If it is counted, then by DD-RSH-CAM's own states, at +3, +2, +1, 0 and −1, (+3/0) lies 1.40 eV above the valence-band top, and (0/−1) lies 1.77 eV above the valence-band top.", "In our tests on oxides of Zn, Cd or main-group metals, DD-RSH-CAM's gap was usually wider than the measured one, in nine of them by 0.7 eV on average. So this gap may be too wide, and levels may lie nearer one edge or both than is given.", "The search can miss holes that are trapped on separate anions, and the hybrid was given a further start for them only where its notes say so, on one choice of atoms. So a state with several holes may lie lower than any here, by some tenths of an eV or more, which would move or add levels on the valence band's side.", "At a charge of +3, some of the holes are in a bond between the host's own O atoms. In DD-RSH-CAM the lowest such bond that we found in the perfect crystal, calculated likewise, has its own level (+2/0) 1.29 eV above the valence-band top."]}, "run_times": ["HSE06 single point, with a search for lower states, in our DFT code (80 atoms): 212 s on 8 vCPUs (AMD EPYC).", "HSE06 relaxation, with a search for lower states, in our DFT code, 8 runs (80 atoms): 111 to 3,614 s each on 8 vCPUs (AMD EPYC, Intel Xeon).", "HSE06 band edges of the host in our DFT code (10 atoms): 11 s on 16 vCPUs (AMD EPYC).", "HSE06 relaxation of the host's own cell in our DFT code (10 atoms): 19 s on 8 vCPUs (AMD EPYC).", "DD-RSH-CAM single point, with a search for lower states, in our DFT code (80 atoms): 341 s on 8 vCPUs (AMD EPYC).", "DD-RSH-CAM relaxation, with a search for lower states, in our DFT code, 8 runs (80 atoms): 235 to 12,317 s each on 8 vCPUs (AMD EPYC, Intel Xeon).", "DD-RSH-CAM band edges of the host in our DFT code (10 atoms): 16 s on 16 vCPUs (AMD EPYC).", "DD-RSH-CAM relaxation of the host's own cell in our DFT code (10 atoms): 51 s on 8 vCPUs (AMD EPYC).", "DD-RSH-CAM band edges of the host in our DFT code (10 atoms): 34 s on 8 vCPUs (AMD EPYC).", "HSE06 single point of a reference in our DFT code, 2 runs (2 to 4 atoms): 36 to 37 s each on 8 vCPUs (AMD EPYC).", "r²SCAN single point, with a search for lower states, in our DFT code, 3 runs (80 atoms): 33 to 561 s each on 8 vCPUs (AMD EPYC, Intel Xeon).", "r²SCAN single point of a reference in our DFT code, 2 runs (2 to 4 atoms): 3 to 4 s each on 8 vCPUs (AMD EPYC)."]}